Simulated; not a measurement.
{"formula": "YNiSi3", "space_group": "Cmmm", "property": "relaxed structure and ground state", "method": {"name": "revPBE", "program": "dft", "in_general": "The crystal is relaxed with density functional theory in a plane-wave PAW code, using revPBE, a GGA functional, with spin. DFT starts from a learned potential's guess (PET-MAD or PET-OMat) where that lies near the starting structure, and from the starting structure too where the guess goes far. A few collinear magnetic orders are tried wherever a moment survives, and the relaxation keeps the starting symmetry unless such an order lowers it. All this is at 0 K, for perfectly ordered crystals, without zero-point energy, spin–orbit coupling, a Hubbard U or long-range dispersion forces."}, "structure": {"cell": {"a": 3.958, "b": 21.137, "c": 3.984}, "sites": [["Y", "4i", 0, 0.169, 0], ["Ni", "4j", 0, 0.3901, 0.5], ["Si", "4i", 0, 0.444, 0], ["Si", "4j", 0, 0.056, 0.5], ["Si", "4j", 0, 0.2822, 0.5]], "relaxed_in": "revPBE", "starting_structure": "a calculated one from the Materials Project", "before_relaxation": {"space_group": "Cmmm", "cell": {"a": 3.916, "b": 20.938, "c": 3.96}, "sites": [["Y", "4i", 0, 0.1688, 0], ["Ni", "4j", 0, 0.3902, 0.5], ["Si", "4i", 0, 0.4438, 0], ["Si", "4j", 0, 0.0562, 0.5], ["Si", "4j", 0, 0.2825, 0.5]]}}, "values": {"volume_Å3_per_atom": 16.67, "density_g_per_cm3": 4.62, "formation_energy_eV_per_atom": -0.67, "band_gap_eV": 0.0, "magnetic_order": "none"}, "notes_on_the_results": {"notes": ["Relaxed YNiSi₃: space group Cmmm, 10 atoms in the primitive cell, 16.67 Å³ per atom, 4.62 g/cm³", "Neighbours: Y has 10 Si at 2.99 to 3.12 Å and 4 Ni at 3.07 Å. Ni has 5 Si (3 at 2.28 and 2 at 2.30 Å) and 4 Y at 3.07 Å. Si1 has 2 Ni at 2.30 Å, 1 Si at 2.37 Å and 2 Y at 3.10 Å [4 more Si at 2.81 Å]. Si2 has 2 Ni at 2.28 Å, 1 Si at 2.37 Å and 2 Y at 3.11 Å [4 more Si at 2.81 Å]. Si3 has 1 Ni at 2.28 Å, 2 Si at 2.40 Å and 6 Y (4 at 2.99 and 2 at 3.12 Å). The shortest Y–Y distance is 3.96 Å and Ni–Ni 3.96 Å.", "Formation energy: −0.670 eV per atom, from hcp Y (space group P6_3/mmc), ferromagnetic fcc Ni (space group Fm-3m) and Si (space group Fd-3m).", "Magnetism: no moments. No lower state came from starting with parallel spins.", "Band gap (revPBE): none, so it is a metal. The density of states at the Fermi level, averaged over about 0.1 eV, is 0.26 per eV per atom."]}, "run_times": {"this_calculation": ["revPBE single point, 5 runs (10 atoms): from 6 s (60 k-points, spin-polarised) to 22 s (243 k-points, spin-polarised, light settings) on 4 vCPUs (AMD EPYC), summing to 65 s.", "revPBE relaxation (10 atoms, 240 k-points, 6 steps): 16 s on 4 vCPUs (AMD EPYC).", "revPBE relaxation (10 atoms, 560 k-points, 4 steps): 19 s on 16 vCPUs (AMD EPYC).", "revPBE single point with band energies (10 atoms, 280 k-points, bands at 270 k-points): 8 s on 16 vCPUs (AMD EPYC).", "Together these used 13 vCPU-minutes."]}}